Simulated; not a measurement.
{"formula": "Ca3AgSi3", "space_group": "C2/m", "property": "relaxed structure and formation energy", "method": {"name": "r²SCAN", "program": "dft", "known_error": "On alloys and other crystals with few anions or none in our tests, it missed measured formation enthalpies by 0.05 eV per atom and volumes by 1.5% on average. Its competing phases and elements may have used any of our builds. Put on one zero, their energies agreed within 0.13 meV per atom in nine of ten, but about one magnetic run in fifty ended in another state."}, "notes": ["A learned potential took the relaxation's first steps, and DFT finished it. No distortion of lower symmetry was looked for, except any that an order of spins or orbitals brings, so the crystal may be unstable against one.", "The hull is built from a list of measured and predicted phases of these elements, in the same method. Most of those were relaxed by a learned potential and then loosely by DFT, which in a few left the potential's cell as it was.", "In our tests the cohesive energies of 22 transition metals missed by 0.4 eV per atom on average, and a compound carries its elements' errors in proportion.", "The states at the Fermi level are averaged over about 0.1 eV.", "A label such as Ca1 counts that element's sites, in the structure's order.", "The formation energy is relative to fcc Ca, fcc Ag and diamond Si.", "Our list of phases has no other structure of this formula, so none was compared."], "structure": {"cell": {"a": 10.672, "b": 4.469, "c": 14.182, "beta": 110.91}, "sites": [["Ca", "4i", 0.0431, 0, 0.3805], ["Ca", "4i", 0.1025, 0, 0.9231], ["Ca", "4i", 0.2459, 0, 0.2252], ["Ag", "4i", 0.2467, 0, 0.6064], ["Si", "4i", 0.3828, 0, 0.4572], ["Si", "4i", 0.3995, 0, 0.9254], ["Si", "4i", 0.46, 0, 0.7758]], "relaxed_in": "r²SCAN", "before_relaxation": {"source": "a guess, made by putting other elements into another crystal's structure, and relaxing or resizing it with learned potentials", "space_group": "C2/m", "cell": {"a": 10.71, "b": 4.478, "c": 14.121, "beta": 110.77}, "sites": [["Ca", "4i", 0.0358, 0, 0.3793], ["Ca", "4i", 0.1031, 0, 0.9235], ["Ca", "4i", 0.2421, 0, 0.2253], ["Ag", "4i", 0.2519, 0, 0.6028], ["Si", "4i", 0.3822, 0, 0.4581], ["Si", "4i", 0.3994, 0, 0.9254], ["Si", "4i", 0.4627, 0, 0.7765]]}}, "values": {"formation_energy_eV_per_atom": -0.545, "energy_above_hull_meV_per_atom": 0, "cohesive_energy_eV_per_atom": 3.85, "band_gap_eV": 0.0, "states_at_fermi_level_per_eV_per_atom": 0.21, "unenhanced_sommerfeld_coefficient_mJ_per_K2_per_mol_of_atoms": 0.49, "density_g_per_cm3": 3.28, "volume_Å3_per_atom": 22.56, "magnetic_order": "none", "dimensions_of_bonding": 3, "is_polar": false, "nearest_neighbours_Å": {"Si–Si": 2.36, "Ag–Si": 2.61, "Ca–Si": 3.07}, "neighbours": {"Ca1": "7 Si at 3.10 to 3.39 Å, 4 Ag (2 at 3.12, 1 at 3.16 and 1 at 3.17 Å) and 4 Ca (1 at 3.60, 1 at 3.82 and 2 at 3.86 Å)", "Ca2": "7 Si at 3.07 to 3.16 Å and 6 Ca at 3.56 to 3.84 Å", "Ca3": "6 Si at 3.09 to 3.14 Å, 2 Ag at 3.25 Å and 6 Ca at 3.56 to 3.86 Å", "Ag": "4 Si (2 at 2.61, 1 at 2.65 and 1 at 2.96 Å) and 6 Ca at 3.12 to 3.25 Å", "Si1": "1 Si at 2.36 Å, 3 Ag (2 at 2.61 and 1 at 2.96 Å) and 6 Ca at 3.09 to 3.39 Å", "Si2": "2 Si at 2.42 and 2.43 Å (110° apart) and 7 Ca at 3.10 to 3.16 Å", "Si3": "1 Si at 2.43 Å, 1 Ag at 2.65 Å (Si–Si–Ag 112°) and 7 Ca (2 at 3.07, 2 at 3.13 and 3 at 3.14 Å)"}, "shortest_distances_of_other_pairs_Å": {"Ag–Ag": 3.78}, "lowest_mixture_of_other_formulas": [{"formula": "CaSi", "space_group": "Cmcm", "share_of_atoms": 0.571, "formation_energy_eV_per_atom": -0.609, "structure_is_from": "the Materials Project"}, {"formula": "CaAgSi", "space_group": "Imm2", "share_of_atoms": 0.429, "formation_energy_eV_per_atom": -0.44, "structure_is_from": "OQMD"}], "energy_above_that_mixture_meV_per_atom": -8}, "notes_on_the_results": {"notes": ["The relaxed crystal is itself among the listed phases, one built by analogy with a form of Ca₃AgSn₃.", "No moments survive from a start with parallel spins.", "Its electrons could fill whole bands, but these overlap the next by at least 1.57 eV."]}, "run_times": {"relaxation_and_ground_state": ["The learned potential PET-MAD, first guess at the structure, which DFT may not use (14 atoms): 14 s on 4 vCPUs (AMD EPYC).", "r²SCAN single point, 2 runs (14 atoms): 13 s (120 k-points, light settings) and 22 s (36 k-points, spin-polarised) on 4 vCPUs (AMD EPYC).", "r²SCAN single point, 2 runs (14 atoms): 10 s (120 k-points, spin-polarised, light settings) and 12 s (288 k-points) on 16 vCPUs (AMD EPYC).", "r²SCAN relaxation (14 atoms, 144 k-points, 6 steps): 16 s on 16 vCPUs (AMD EPYC).", "r²SCAN single point with band energies (14 atoms, 144 k-points, bands at 232 k-points): 19 s on 16 vCPUs (AMD EPYC).", "Together these used 18 vCPU-minutes."]}}